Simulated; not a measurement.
{"material": "amorphous SiO₂/largely crystalline HfO₂ with an oxide layer of 75% Li and 25% Na", "family": "dipole layers between amorphous silica and largely crystalline hafnia", "design": {"dopant": "Li", "codopant": "Na", "share": 25}, "added_cations_1e14_per_cm2": {"Li": 5.44, "Na": 1.81}, "method": "Learned potentials made this structure. NEP89 quenched the two films, and PET-MAD relaxed them, and then, with every mass set to 25 u, melted the middle of the stack at 5000 K, held it at 3200 K for 4.5 ps, cooled it to 1400 K in 9 ps and then to 100 K, and relaxed it. r²SCAN at 500 eV (PAW, Γ point, dipole correction) then relaxed it for up to 12 steps, towards 0.12 eV/Å. Atoms tagged 0 stayed where the potentials put them, and those tagged 2 moved as one body. The undoped stacks' and crystalline oxides' values were calculated beforehand in the DFT code, with the same PAW files. A threshold shift is the vacuum step of a blank, which is the same stack with a layer of HfO₂, less this stack's.", "check_against_measurements": "This method missed its check: for six elements, differences between mean shifts were 0.32 V off, where 0.25 was allowed and predicting no change gives 0.44. That supports a large change's direction, and not its size. The other quantities are unchecked. No measured shift was compared for Li. No measured shift was compared for Na.", "limits": "There is no silicon channel, gate metal or fixed charge, and the layer was put at the interface by hand. The potentials have no explicit long-range electrostatics. PET-MAD's energies favour large dipoles more than r²SCAN's do, so it probably exaggerates differences between layers. The slab's free faces can set its gap. The melt's height is fixed by an assumed volume for each oxide, which the added thickness mostly repeats.", "note": "This is one small glass. Its step scatters from glass to glass by 0.6 to 1.2 V, depending on the layer, so only the mean of many is a prediction. A state's shares are as the DFT code divides it among the atoms, and another division would give other shares.", "zero_of_the_shifts": "The blank only adds HfO₂ to HfO₂, which should shift nothing, yet its vacuum step lies 0.26 ± 0.05 V from that of the stack with no layer, for an unknown cause. So the zero of these shifts is unsure by about that much, and those from the blank were mostly more negative than the measured ones.", "threshold_shift_of_all_cells_V": {"mean": -1.028, "standard_error": 0.078, "cells": 127, "mean_from_the_stack_with_no_layer": -0.762}, "r2SCAN": {"vacuum_step_hafnia_less_silica_eV": -0.947, "slab_gap_eV": 4.107, "highest_filled_state_shares": {"O": 0.93, "Si": 0.04, "Hf": 0.0, "Li": 0.03, "Na": 0.0}, "lowest_empty_state_shares": {"O": 0.41, "Si": 0.0, "Hf": 0.58, "Li": 0.0, "Na": 0.0}, "threshold_shift_V": -0.481, "largest_force_left_eV_per_angstrom": 0.049, "dopants": {"Li": {"effective_coordination_number": 2.75, "oxygen_bond_angstrom": 1.908, "share_of_its_oxygens_on_Si": 0.79, "share_of_its_oxygens_on_Hf": 0.5}, "Na": {"effective_coordination_number": 2.68, "oxygen_bond_angstrom": 2.326, "share_of_its_oxygens_on_Si": 1.0, "share_of_its_oxygens_on_Hf": 0.0}}, "Si_O_Si_bridges": 42, "oxygens_on_one_Si": 12, "O_O_bonds": 0}, "structure_from_the_learned_potentials": {"cell_angstrom": [10.5, 10.5, 28.0], "elements": "O Si Si Si O O O Si O O O Si Si O Si O Si Si Si O Si O O Si O O O Si Si O O O O O Si O O Si O O Si O O O O Si O O Si O O O O Si O Si O O O Si Si O O Si O O O O O O O O O O O O O O O Hf O O O Hf O O O Hf O O Hf O Hf O O O O Hf O O O Hf O O Hf O O Hf Hf Hf O O O Hf O Hf O O O O O Hf Hf Hf Hf O O O Hf Hf O O Hf O O O Hf Hf Hf O Hf O O O Li O Li O Li Li Li Na Li Na O O", "tags": "001111000001101110010001101001100011101001111100110101001111100011011110122121111112121212212111211222211221211221212212121221111222122211212221111111111111", "positions_angstrom": [[3.377, 3.662, 6.094], [4.443, 4.417, 7.078], [6.929, 6.298, 9.276], [3.894, 0.606, 14.027], [8.219, 5.988, 15.128], [1.3, 6.047, 14.885], [4.053, 10.207, 8.543], [3.452, 9.07, 7.54], [10.32, 10.194, 5.908], [0.429, 7.787, 7.191], [9.6, 4.135, 7.406], [4.539, 8.396, 15.001], [5.174, 2.374, 12.254], [0.727, 4.237, 5.45], [5.04, 3.254, 14.852], [4.799, 9.727, 14.082], [0.496, 8.003, 11.604], [1.226, 7.245, 8.539], [0.24, 4.218, 8.524], [3.462, 7.446, 14.29], [5.361, 7.169, 7.022], [0.87, 9.965, 8.363], [9.397, 2.346, 5.417], [8.13, 7.712, 11.818], [0.858, 1.38, 10.082], [4.699, 8.564, 6.636], [9.502, 1.455, 11.827], [9.644, 3.925, 5.819], [10.428, 0.563, 9.038], [0.186, 9.589, 11.816], [9.154, 10.409, 9.785], [4.219, 6.012, 6.955], [7.773, 5.666, 8.05], [6.551, 6.678, 6.03], [0.193, 2.509, 11.082], [4.591, 3.531, 13.282], [10.217, 3.655, 9.969], [0.819, 9.331, 6.863], [4.316, 4.224, 15.863], [2.749, 7.837, 8.378], [1.814, 3.294, 6.297], [7.719, 7.204, 10.347], [2.39, 0.551, 14.542], [4.174, 1.106, 12.491], [7.225, 6.976, 12.932], [1.846, 7.467, 14.275], [6.019, 4.172, 6.686], [0.948, 5.666, 8.636], [9.322, 10.381, 11.404], [4.933, 2.884, 10.739], [9.992, 1.498, 7.784], [9.651, 7.213, 12.035], [1.41, 1.772, 5.887], [4.652, 4.416, 10.101], [2.364, 9.515, 6.412], [7.235, 5.285, 6.54], [3.679, 5.362, 10.872], [1.019, 3.074, 12.279], [0.861, 7.748, 10.059], [7.712, 2.403, 14.02], [7.429, 7.305, 14.591], [4.112, 3.984, 8.603], [5.928, 7.349, 8.55], [10.37, 1.303, 6.203], [6.155, 5.091, 10.008], [8.16, 1.072, 14.818], [1.483, 3.366, 7.895], [8.097, 9.396, 11.938], [6.716, 2.0, 12.684], [8.916, 3.423, 13.738], [1.634, 7.496, 12.619], [8.346, 4.826, 5.424], [10.192, 4.471, 16.706], [3.3, 5.488, 20.766], [10.298, 0.237, 20.762], [6.689, 1.684, 17.026], [6.798, 8.015, 20.575], [3.166, 1.143, 17.123], [5.838, 7.439, 14.996], [3.342, 8.097, 18.398], [1.25, 8.719, 15.072], [0.054, 1.59, 16.689], [1.817, 4.068, 17.987], [10.299, 4.014, 22.151], [1.715, 9.338, 18.044], [8.548, 2.72, 22.523], [6.854, 4.457, 17.06], [1.549, 1.351, 21.045], [4.985, 9.405, 18.714], [5.048, 7.973, 22.531], [3.3, 4.012, 22.148], [3.291, 6.543, 17.013], [5.051, 1.35, 21.045], [10.071, 9.673, 16.74], [1.497, 6.893, 18.855], [6.786, 9.703, 16.866], [3.298, 2.761, 20.562], [8.466, 0.422, 17.004], [4.871, 4.055, 18.57], [1.553, 5.16, 22.582], [3.299, 0.234, 20.759], [8.549, 6.606, 21.062], [1.548, 2.72, 22.516], [6.648, 3.428, 14.764], [1.344, 5.784, 16.996], [8.549, 10.417, 22.579], [10.3, 5.49, 20.77], [6.821, 8.364, 18.505], [10.298, 9.27, 22.158], [1.451, 0.029, 16.356], [10.186, 7.025, 16.969], [5.049, 2.719, 22.517], [10.292, 2.765, 20.564], [8.514, 5.64, 17.323], [5.05, 5.159, 22.581], [10.284, 8.393, 18.448], [10.29, 8.017, 20.576], [8.546, 7.974, 22.537], [5.0, 6.842, 18.949], [6.798, 2.763, 20.563], [6.795, 6.891, 17.195], [8.548, 1.353, 21.048], [6.838, 3.037, 18.475], [5.051, 6.602, 21.059], [6.8, 4.012, 22.15], [8.539, 9.476, 18.655], [5.045, 1.573, 18.932], [8.67, 4.11, 18.702], [5.11, 0.349, 17.269], [3.299, 9.268, 22.154], [6.801, 5.488, 20.767], [1.55, 10.415, 22.576], [10.387, 2.922, 18.253], [5.048, 10.415, 22.577], [1.546, 7.974, 22.529], [8.551, 5.161, 22.583], [5.145, 5.557, 17.288], [3.218, 2.682, 18.485], [6.799, 9.268, 22.157], [1.47, 1.74, 19.011], [1.549, 6.603, 21.059], [6.8, 0.235, 20.762], [3.297, 8.013, 20.574], [8.609, 6.926, 18.957], [9.924, 8.32, 15.467], [4.762, 1.62, 15.036], [10.437, 2.308, 13.615], [8.656, 1.62, 18.694], [7.632, 4.861, 13.736], [9.887, 4.841, 14.761], [7.47, 10.064, 13.939], [3.835, 7.587, 10.458], [3.876, 1.265, 9.316], [2.528, 4.706, 12.659], [8.273, 8.626, 14.699], [4.029, 9.049, 16.412]]}, "structure_after_r2SCAN": {"cell_angstrom": [10.5, 10.5, 28.0], "elements": "O Si Si Si O O O Si O O O Si Si O Si O Si Si Si O Si O O Si O O O Si Si O O O O O Si O O Si O O Si O O O O Si O O Si O O O O Si O Si O O O Si Si O O Si O O O O O O O O O O O O O O O Hf O O O Hf O O O Hf O O Hf O Hf O O O O Hf O O O Hf O O Hf O O Hf Hf Hf O O O Hf O Hf O O O O O Hf Hf Hf Hf O O O Hf Hf O O Hf O O O Hf Hf Hf O Hf O O O Li O Li O Li Li Li Na Li Na O O", "tags": "001111000001101110010001101001100011101001111100110101001111100011011110122121111112121212212111211222211221211221212212121221111222122211212221111111111111", "positions_angstrom": [[3.377, 3.662, 6.094], [4.443, 4.417, 7.078], [6.925, 6.302, 9.274], [3.766, 0.776, 14.048], [8.078, 6.163, 15.132], [1.181, 6.215, 14.908], [4.053, 10.207, 8.543], [3.452, 9.07, 7.54], [10.32, 10.194, 5.908], [0.429, 7.787, 7.191], [9.6, 4.135, 7.406], [4.417, 8.583, 15.017], [5.065, 2.497, 12.274], [0.727, 4.237, 5.45], [4.914, 3.444, 14.842], [4.692, 9.915, 14.106], [0.422, 8.05, 11.585], [1.226, 7.245, 8.539], [0.24, 4.218, 8.524], [3.34, 7.639, 14.304], [5.361, 7.169, 7.022], [0.87, 9.965, 8.363], [9.397, 2.346, 5.417], [8.059, 7.778, 11.807], [0.82, 1.386, 10.108], [4.699, 8.564, 6.636], [9.404, 1.501, 11.791], [9.644, 3.925, 5.819], [10.428, 0.563, 9.038], [0.111, 9.636, 11.779], [9.125, 10.424, 9.745], [4.219, 6.012, 6.955], [7.773, 5.666, 8.05], [6.551, 6.678, 6.03], [0.133, 2.522, 11.084], [4.479, 3.683, 13.261], [10.195, 3.666, 9.958], [0.819, 9.331, 6.863], [4.189, 4.432, 15.836], [2.749, 7.837, 8.378], [1.814, 3.294, 6.297], [7.704, 7.218, 10.339], [2.263, 0.72, 14.554], [4.04, 1.256, 12.511], [7.113, 7.089, 12.917], [1.725, 7.627, 14.282], [6.019, 4.172, 6.686], [0.948, 5.666, 8.636], [9.247, 10.425, 11.365], [4.882, 2.945, 10.739], [9.992, 1.498, 7.784], [9.576, 7.276, 12.047], [1.41, 1.772, 5.887], [4.62, 4.465, 10.091], [2.364, 9.515, 6.412], [7.235, 5.285, 6.54], [3.632, 5.426, 10.826], [0.929, 3.107, 12.294], [0.821, 7.753, 10.054], [7.585, 2.57, 14.027], [7.296, 7.473, 14.573], [4.112, 3.984, 8.603], [5.928, 7.349, 8.55], [10.37, 1.303, 6.203], [6.133, 5.11, 10.008], [8.03, 1.252, 14.84], [1.483, 3.366, 7.895], [8.011, 9.456, 11.887], [6.597, 2.109, 12.714], [8.79, 3.58, 13.71], [1.551, 7.572, 12.621], [8.346, 4.826, 5.424], [10.039, 4.691, 16.721], [3.141, 5.759, 20.763], [10.14, 0.508, 20.76], [6.534, 1.912, 17.029], [6.64, 8.286, 20.573], [3.012, 1.357, 17.128], [5.708, 7.615, 14.979], [3.196, 8.329, 18.397], [1.111, 8.885, 15.054], [-0.074, 1.825, 16.684], [1.67, 4.301, 17.986], [10.141, 4.285, 22.149], [1.563, 9.564, 18.028], [8.389, 2.991, 22.52], [6.699, 4.682, 17.054], [1.391, 1.622, 21.043], [4.825, 9.653, 18.724], [4.89, 8.244, 22.528], [3.141, 4.284, 22.146], [3.137, 6.764, 17.015], [4.892, 1.621, 21.043], [9.915, 9.894, 16.719], [1.34, 7.137, 18.853], [6.627, 9.924, 16.859], [3.139, 3.032, 20.559], [8.307, 0.637, 17.014], [4.706, 4.296, 18.556], [1.394, 5.431, 22.58], [3.141, 0.505, 20.757], [8.391, 6.877, 21.06], [1.39, 2.991, 22.514], [6.523, 3.61, 14.751], [1.195, 6.011, 17.009], [8.391, 10.688, 22.577], [10.142, 5.761, 20.767], [6.661, 8.597, 18.498], [10.14, 9.541, 22.155], [1.295, 0.249, 16.354], [10.031, 7.253, 16.96], [4.891, 2.99, 22.515], [10.133, 3.036, 20.562], [8.36, 5.867, 17.331], [4.891, 5.43, 22.578], [10.126, 8.625, 18.434], [10.132, 8.288, 20.574], [8.388, 8.245, 22.535], [4.852, 7.088, 18.938], [6.639, 3.034, 20.56], [6.644, 7.122, 17.193], [8.39, 1.624, 21.045], [6.681, 3.272, 18.469], [4.893, 6.873, 21.056], [6.642, 4.283, 22.148], [8.382, 9.721, 18.644], [4.892, 1.824, 18.924], [8.508, 4.356, 18.709], [4.956, 0.581, 17.276], [3.141, 9.539, 22.152], [6.643, 5.759, 20.765], [1.392, 10.686, 22.574], [10.232, 3.154, 18.246], [4.89, 10.686, 22.575], [1.388, 8.245, 22.527], [8.393, 5.432, 22.581], [4.991, 5.78, 17.278], [3.056, 2.91, 18.484], [6.641, 9.539, 22.154], [1.312, 1.983, 19.01], [1.391, 6.874, 21.057], [6.642, 0.506, 20.76], [3.138, 8.284, 20.572], [8.455, 7.181, 18.952], [9.781, 8.534, 15.452], [4.62, 1.813, 15.046], [10.31, 2.448, 13.636], [8.503, 1.869, 18.686], [7.523, 5.039, 13.721], [9.755, 5.002, 14.791], [7.316, 10.251, 13.933], [3.81, 7.641, 10.468], [4.021, 1.32, 9.248], [2.393, 4.822, 12.592], [8.131, 8.799, 14.661], [3.906, 9.239, 16.424]]}, "run_times": ["melt and quench of 2 cells with the learned potential PET-MAD, 64 runs (156 atoms): 2,222 to 4,991 s each on 4 vCPUs (AMD EPYC, Intel Xeon).", "r²SCAN relaxation, 127 runs (156 atoms): 95 to 758 s each on 16 vCPUs (AMD EPYC, Intel Xeon).", "HSE06 single point, 4 runs (156 atoms): 324 to 595 s each on 16 vCPUs (AMD EPYC, Intel Xeon)."]}